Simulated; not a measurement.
{"formula": "MgNi8", "space_group": "I4/mmm", "property": "electric field gradients and quadrupole couplings", "method": {"name": "r²SCAN", "program": "our DFT code", "known_error": "In our tests on 74 crystals, none a known magnet or with a U, 83 quadrupole couplings lay typically 10% from the measured ones, but small ones can be far off, and in four salts with nearly degenerate d orbitals Fe's Mössbauer splittings were mostly 1.6 to 3 times too large."}, "notes": ["The gradients are for atoms at rest. Vzz is the tensor's principal value of largest size. A coupling is the size of eQVzz/h, for the isotope's tabulated quadrupole moment Q (Stone, IAEA, INDC(NDS)-0833, 2021). A site's number counts its element's sites in the structure's order.", "The gradients are those of the magnetic state, whose order, uneven filling of the orbitals or slight distortion can give a site a gradient or an asymmetry that the structure's symmetry forbids. Where it makes a site's atoms differ, the largest is given. An NQR line leaves out the hyperfine field of that order, which would split it.", "The remaining notes are on the crystal's structure and ground state.", "r²SCAN can give a metal moments that are too large, or that the real one lacks, and can choose the wrong order."], "caution": "Some of these results are doubtful; see the notes after them.", "structure": {"cell": {"a": 7.508, "c": 3.527}, "sites": [["Mg", "2a", 0, 0, 0], ["Ni", "8h", 0.3272, 0.3272, 0], ["Ni", "8i", 0.3378, 0, 0]], "relaxed_in": "r²SCAN", "starting_structure": "a calculated one from the Alexandria database"}, "values": {"sites": {"Mg": {"Vzz_1e21_V_per_m2": -0.03}, "Ni1": {"Vzz_1e21_V_per_m2": 2.09, "asymmetry": 0.06, "isotope": "61Ni", "quadrupole_coupling_size_MHz": 8.18, "highest_NQR_line_MHz": 4.09}, "Ni2": {"Vzz_1e21_V_per_m2": 1.06, "asymmetry": 0.95, "isotope": "61Ni", "quadrupole_coupling_size_MHz": 4.15, "highest_NQR_line_MHz": 2.37}}}, "ground_state": {"method": "r²SCAN", "program": "our DFT code", "energy_above_hull_meV_per_atom": 60, "magnetic_order": "ferromagnetic"}, "notes_on_the_results": {"notes": ["The gradient at Ni1 and Ni2 is less sure than the known error says. In our repeats of gradients over 0.3 × 10²¹ V/m² that passed our other checks, our DFT code's and VASP's sizes differed by over a quarter at 17 of 48 sites of Ni and 12 of 44 of Ir, against 4% of all others.", "At Ni1 and Ni2, a coarser mesh of k-points may change the gradient by up to a quarter, or by 0.04 × 10²¹ V/m² where it is small.", "At Mg the asymmetry comes out as 0.00, with Vzz along c, and 25Mg's coupling and highest NQR line as 0.126 and 0.038 MHz. Only Vzz is given as a value, and it shows only that the gradient is near zero, since in a metal so small a one may be mostly the k-mesh's noise.", "Where the asymmetry is near 1, Vzz's sign and axis say little."]}, "run_times": {"this_property": ["Our DFT code, r²SCAN single point with electric field gradients, 2 runs (9 atoms, spin-polarised): 50 s (2,187 k-points) and 1.7 min (3,993 k-points) on 16 vCPUs (AMD EPYC)."]}}